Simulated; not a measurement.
{"formula": "TmCuB5O10", "space_group": "Ibam", "property": "magnetic ground state among collinear orders", "method": {"name": "r²SCAN", "program": "our DFT code", "known_error": "On insulators without a U in our tests, it told rightly whether a magnet has a net moment or is an antiferromagnet in 124 of 135, missed measured ordered moments by 0.4 μB on average, and gave an order to 9 of 22 that really have none. Its competing phases and elements may have used one too. Put on one zero, their energies agreed within 0.13 meV per atom in nine of ten, but about one magnetic run in fifty ended in another state."}, "notes": ["The moments are spins alone, and a site's is that within a sphere whose radius is about 0.4 of its atom's shortest bond.", "A label such as O2 counts that element's sites, in the structure's order.", "Tm is calculated as trivalent, with its 4f electrons held in the core, so their moment and levels are left out. Its PAW file is pslibrary's, regenerated with an added f projector that was set by agreement with VASP.", "Tm's empty 4f level may really lie below the conduction band, and narrow the gap."], "caution": "Some of these results are doubtful; see the notes after them.", "values": {"magnetic_order_without_4f_moments": "ferromagnetic", "kind_of_order_is_decided_in_this_method": false, "net_moment_without_4f_moments_μB_per_formula_unit": 1.0, "magnetisation_without_4f_moments_T": 0.071, "site_moments_without_4f_moments_μB": {"Cu": 0.71, "O2": 0.05}, "list_of_orders": [{"order": "spins opposed in half of the Cu–Cu pairs at 5.24 Å, all at 6.16 Å and none at 6.30 Å", "energy_meV_per_magnetic_atom": -0.1}, {"order": "spins opposed in none of the Cu–Cu pairs at 5.24 Å, none at 6.16 Å and all at 6.30 Å", "energy_meV_per_magnetic_atom": 0.0}, {"order": "spins opposed in all of the Cu–Cu pairs at 5.24 Å, none at 6.16 Å and all at 6.30 Å", "energy_meV_per_magnetic_atom": 0.0}, {"order": "spins opposed in half of the Cu–Cu pairs at 5.24 Å, none at 6.16 Å and half at 6.30 Å", "energy_meV_per_magnetic_atom": 0.0}, {"order": "parallel spins", "energy_meV_per_magnetic_atom": 0}]}, "structure": {"cell": {"a": 6.164, "b": 8.478, "c": 12.6}, "sites": [["Tm", "4a", 0, 0, 0.25], ["Cu", "4c", 0, 0, 0], ["B", "4b", 0.5, 0, 0.25], ["B", "16k", 0.1175, 0.308, 0.0992], ["O", "8j", 0.1486, 0.3751, 0], ["O", "16k", 0.0639, 0.1556, 0.1119], ["O", "16k", 0.1513, 0.4052, 0.1863]], "relaxed_in": "r²SCAN", "starting_structure": "a measured one from the Crystallography Open Database"}, "ground_state": {"method": "r²SCAN", "program": "our DFT code", "energy_above_hull_meV_per_atom": 22}, "notes_on_the_results": {"notes": ["By their coarse meshes of k-points, the list's energies can be several meV off.", "The crystal's relaxation began in space group Iba2 with 34 atoms in the primitive cell, and ended within 0.03 Å of the higher symmetry of space group Ibam.", "The magnetic order is undecided, since the lowest states are too close to rank with confidence. One of them has opposed spins and no net moment, and the values are for another.", "This is the lowest state found from nine collinear starts. The list's distances and energies, per Cu, are from rougher runs with fewer k-points, on the structure relaxed from parallel spins. With the two compared states relaxed and with the full k-points, the best other state lies within 0.1 meV per Cu of it. The gap depends on the order: in r²SCAN and on the same k-points, another state, with opposed spins and no net moment, has a gap that is 0.12 eV wider. The list leaves out further states, from 0.0 up.", "Without a U, the gap in r²SCAN of a compound with moments on an open d shell can be several times too narrow."]}}